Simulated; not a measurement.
{"formula": "Ca2Zn6Sn", "space_group": "P-3m1", "property": "electric field gradients and quadrupole couplings", "method": {"name": "r²SCAN", "program": "dft", "known_error": "In our tests on 74 crystals, 83 quadrupole couplings of various elements lay typically 10% from the measured ones, and within 25% four times in five, though small ones can be far off."}, "notes": ["The gradients are for atoms at rest. Vzz is the tensor's principal value of largest size. A coupling is the size of eQVzz/h, for the isotope's tabulated quadrupole moment Q (Stone, IAEA, INDC(NDS)-0833, 2021).", "Spin–orbit coupling is left out, which can move the gradients at and beside Sn. In our tests it moved some heavy elements' by next to nothing, and Bi's in Bi₂Se₃ by over half."], "caution": "Some of these results are doubtful; see the notes after them.", "values": {"sites": {"Ca": {"Vzz_1e21_V_per_m2": -0.2, "asymmetry": 0.0, "isotope": "43Ca", "quadrupole_coupling_size_MHz": 0.201, "highest_NQR_line_MHz": 0.043}, "Zn": {"Vzz_1e21_V_per_m2": -2.31, "asymmetry": 0.63, "Vzz_axis": "at 39° to its shortest bond (to Zn)", "isotope": "67Zn", "quadrupole_coupling_size_MHz": 6.82, "highest_NQR_line_MHz": 1.92}, "Sn": {"Vzz_1e21_V_per_m2": 4.7, "asymmetry": 0.0}}}, "structure": {"cell": {"a": 5.75, "c": 6.096}, "sites": [["Ca", "2d", "1/3", "2/3", 0.1463], ["Zn", "6i", 0.1826, 0.8174, 0.6444], ["Sn", "1a", 0, 0, 0]], "relaxed_in": "r²SCAN", "starting_structure": "a calculated one from the Alexandria database"}, "ground_state": {"method": "r²SCAN", "program": "dft", "energy_above_hull_meV_per_atom": 86, "magnetic_order": "none"}, "notes_on_the_results": {"notes": ["At Ca and Sn, a coarser mesh of k-points may change the gradient by up to a quarter, or by 0.04 × 10²¹ V/m² where it is small."]}, "run_times": {"this_property": ["r²SCAN single point with electric field gradients, 2 runs (9 atoms): 9 s (1,152 k-points) and 18 s (14×14×14 k-mesh) on 16 vCPUs (AMD EPYC)."]}}